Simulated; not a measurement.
{"formula": "Rb3OI", "space_group": "P6_3/mmc", "property": "electronic permittivity and Born charges", "method": {"name": "HSE06 perturbation theory, with the ions held, on the structure from r²SCAN+rVV10", "program": "dft", "known_error": "In our tests of HSE06 on 19 crystals without moments, the electronic permittivity was typically 2% from the measured one, and at worst 35% too low."}, "notes": ["The indices and the reflectance, at normal incidence, hold well below the gap and above the vibrations, and the polarisability is by Clausius and Mossotti's relation. A single permittivity is a mean over directions, and the single index and the reflectance follow from the mean electronic permittivity. The principal indices are listed lowest first, and the birefringence is their spread.", "Tensors have x along a and y in the plane of a and b, and a Born tensor is that of the atom at its site's listed position, with a row for each direction of the field. An element's sites are numbered in the structure's order.", "The structure's stability wasn't tested in HSE06.", "The values leave out spin–orbit coupling."], "caution": "Some of these results are doubtful; see the notes after them.", "structure": {"cell": {"a": 7.791, "c": 19.531}, "sites": [["Rb", "6h", 0.4833, 0.9666, 0.25], ["Rb", "12k", 0.166, 0.332, 0.0812], ["O", "2a", 0, 0, 0], ["O", "4f", "1/3", "2/3", 0.1599], ["I", "2b", 0, 0, 0.25], ["I", "4f", "1/3", "2/3", 0.5854]], "relaxed_in": "r²SCAN+rVV10", "starting_structure": "a calculated one from the Materials Project"}, "values": {"electronic_permittivity": 2.89, "refractive_index": 1.7, "principal_refractive_indices": [1.696, 1.696, 1.704], "birefringence": 0.007, "reflectance_below_the_gap": 0.067, "electronic_polarisability_Å3_per_formula_unit": 15.8, "electronic_permittivity_tensor": [[2.88, 0, 0], [0, 2.88, 0], [0, 0, 2.9]], "born_charges_e": [{"site": "Rb1", "mean": 1.15, "tensor": [[0.98, 0, 0], [0, 1.23, 0], [0, 0, 1.24]]}, {"site": "Rb2", "mean": 1.19, "tensor": [[1.06, 0, 0], [0, 1.32, 0.18], [0, 0.19, 1.2]]}, {"site": "O1", "mean": -2.43, "tensor": [[-2.42, 0, 0], [0, -2.42, 0], [0, 0, -2.44]]}, {"site": "O2", "mean": -2.33, "tensor": [[-2.25, 0, 0], [0, -2.25, 0], [0, 0, -2.49]]}, {"site": "I1", "mean": -1.14, "tensor": [[-1.15, 0, 0], [0, -1.15, 0], [0, 0, -1.13]]}, {"site": "I2", "mean": -1.19}]}, "ground_state": {"method": "r²SCAN+rVV10", "program": "dft", "energy_above_hull_meV_per_atom": 0, "magnetic_order": "none"}, "notes_on_the_results": {"notes": ["Where the gap without exact exchange is narrow or closed, as it is here, HSE06's electronic permittivity can be far off.", "The remaining notes are on the crystal's structure and ground state.", "At its size, the gap in r²SCAN+rVV10 is typically 20 to 40% too narrow, by our tests, and can be under half the real one."]}, "run_times": {"this_property": ["HSE06 single point (30 atoms, 18 k-points): 50 s on 16 vCPUs (AMD EPYC).", "HSE06 DFPT permittivity and Born charges with their ground state (30 atoms, 18 k-points, further k-points of its own for the field's response): 8.8 min on 32 vCPUs (Intel Xeon).", "Together these used 4.9 vCPU-hours."]}}